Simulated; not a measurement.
{"formula": "C15H12N2O6", "space_group": "P-1", "property": "refractive index and optical absorption", "method": {"name": "r²SCAN+rVV10 by independent particles, moved to HSE06's gap, without excitons, local fields, phonons or spin–orbit coupling", "program": "dft", "known_error": "In our tests on three crystals of molecules or rare-gas atoms the refractive index was 6 to 9% too high, partly because their relaxed cells are denser than the measured ones."}, "notes": ["Local fields, which are strong in a molecule or a molecular ion, would lower the index most along its bonds, and can halve the birefringence, though they hardly changed a carbonate's.", "The onsets rest on HSE06's gap, which is too narrow in such crystals, and leave out excitons, which lower a real edge and so take back much of that error, or reverse it. In our two tests, that gap lay 0.3 and 0.4 eV above the measured edge of absorption.", "Coordinates of k are in the reciprocal axes of the conventional cell.", "The remaining notes are on the crystal's structure and ground state.", "In a crystal of molecules, the gap in r²SCAN+rVV10 was typically 35 to 45% narrower than by G₀W₀ in our tests."], "values": {"refractive_index_at_long_wavelengths": 1.76, "electronic_permittivity": 3.1, "refractive_index_at_589_nm": 1.8, "refractive_index_at_589_nm_by_polarisation": {"at 53° from b": 1.62, "at 33° from c": 1.89, "at 24° from a": 1.89}, "birefringence_at_long_wavelengths": 0.243, "birefringence_at_589_nm": 0.27, "abbe_number": 23, "onset_of_direct_absorption_at_1_per_μm_eV": 4.05, "onset_above_band_gap_eV": 0.18, "onset_of_direct_absorption_at_10_per_μm_eV": 4.51, "direct_absorption_at_589_nm_per_μm": 0, "efficiency_of_an_ideal_solar_cell_0.5_μm_thick_by_direct_absorption_percent": 0.0}, "structure": {"cell": {"a": 6.598, "b": 8.084, "c": 12.836, "alpha": 76.11, "beta": 78.27, "gamma": 79.93}, "sites": [["C", "2i", 0.0546, 0.2683, 0.0206], ["C", "2i", 0.0578, 0.107, 0.2236], ["C", "2i", 0.1503, 0.1283, 0.1036], ["C", "2i", 0.2618, 0.2829, 0.0429], ["C", "2i", 0.2718, 0.6934, 0.4665], ["C", "2i", 0.284, 0.4027, 0.1119], ["C", "2i", 0.2824, 0.4936, 0.3349], ["C", "2i", 0.3066, 0.2797, 0.6362], ["C", "2i", 0.3651, 0.6121, 0.3825], ["C", "2i", 0.3758, 0.484, 0.7495], ["C", "2i", 0.3952, 0.7872, 0.5006], ["C", "2i", 0.3978, 0.1392, 0.2522], ["C", "2i", 0.3979, 0.2002, 0.5495], ["C", "2i", 0.4289, 0.3746, 0.668], ["C", "2i", 0.4386, 0.3202, 0.1896], ["H", "2i", 0.0499, 0.2355, 0.9444], ["H", "2i", 0.0793, 0.6519, 0.9449], ["H", "2i", 0.1132, 0.6793, 0.5072], ["H", "2i", 0.1326, 0.4405, 0.1589], ["H", "2i", 0.1459, 0.2711, 0.6748], ["H", "2i", 0.3372, 0.5209, 0.0599], ["H", "2i", 0.3042, 0.1294, 0.52], ["H", "2i", 0.3275, 0.8479, 0.5688], ["H", "2i", 0.3959, 0.2516, 0.983], ["H", "2i", 0.4028, 0.6976, 0.8559], ["H", "2i", 0.4679, 0.0464, 0.2017], ["H", "2i", 0.4691, 0.1037, 0.325], ["O", "2i", 0.1099, 0.4497, 0.3549], ["O", "2i", 0.1218, 0.9164, 0.743], ["O", "2i", 0.1799, 0.1195, 0.2914], ["O", "2i", 0.2155, 0.5047, 0.8135], ["O", "2i", 0.2563, 0.8377, 0.1453], ["O", "2i", 0.2902, 0.9651, 0.9746], ["N", "2i", 0.2375, 0.966, 0.0717], ["N", "2i", 0.4482, 0.4358, 0.2592]], "relaxed_in": "r²SCAN+rVV10", "starting_structure": "a measured one from the Crystallography Open Database"}, "ground_state": {"method": "r²SCAN+rVV10", "program": "dft", "energy_above_hull_meV_per_atom": 339, "magnetic_order": "none"}, "notes_on_the_results": {"notes": ["Every transition is moved up by 0.95 eV, which makes the least direct gap 3.87 eV, as in HSE06. That is also its band gap.", "The transition across r²SCAN+rVV10's least direct gap, at the zone-boundary point k = (0, 0.5, 0), is forbidden or nearly so: its Kane energy 2|p|²/m is under 0.01 eV. The first transition at that point whose mean Kane energy is 1 eV or more lies 0.94 eV higher.", "Some polarisation reaches 1 per μm at 3.92 eV, and each has done so by 4.29 eV. But they don't all reach it at once until 4.46 eV.", "Up to 11 eV, the mean ε₂, smoothed by 0.1 eV, has 5 peaks, of which the lowest in energy and the most prominent are 2.6 at 4.8 eV, 3.6 at 5.3 eV, 4.6 at 6.0 eV and 2.0 at 7.3 eV."]}, "run_times": {"this_property": ["HSE06 single point with band energies (70 atoms, 18 k-points, bands at 6 k-points): 78 s on 32 vCPUs (Intel Xeon).", "r²SCAN+rVV10 single point with independent-particle optics (70 atoms, 32 k-points, 280 bands, k·p interpolation between the k-points): 67 s on 16 vCPUs (Intel Xeon).", "r²SCAN+rVV10 single point with independent-particle optics (70 atoms, 32 k-points, 1 k-point for the optics, 96 empty bands): 57 s on 16 vCPUs (Intel Xeon).", "Together these used 75 vCPU-minutes."]}}